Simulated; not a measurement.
{"formula": "Sc4FeCu", "space_group": "P4/mmm", "property": "relaxed structure and formation energy", "method": {"name": "r²SCAN", "program": "dft", "known_error": "On magnetic metals in our tests, it missed measured formation enthalpies by 0.08 eV per atom and volumes by 2% on average. Its competing phases and elements may have used any of our builds. Put on one zero, their energies agreed within 0.13 meV per atom in nine of ten, but about one magnetic run in fifty ended in another state."}, "notes": ["A learned potential took the relaxation's first steps, and DFT finished it. No distortion of lower symmetry was looked for, except any that an order of spins or orbitals brings, so the crystal may be unstable against one.", "The hull is built from a list of measured and predicted phases of these elements, in the same method. Most of those were relaxed by a learned potential and then loosely by DFT, which in a few left the potential's cell as it was.", "In our tests the cohesive energies of 22 transition metals missed by 0.4 eV per atom on average, and a compound carries its elements' errors in proportion.", "The states at the Fermi level are averaged over about 0.1 eV.", "A label such as Sc1 counts that element's sites, in the structure's order.", "The formation energy is relative to hcp Sc (ferromagnetic in r²SCAN, unlike the real metal; the moments lower that metal by about 40 meV per Sc atom), ferromagnetic bcc Fe and fcc Cu.", "Our list of phases has no other structure of this formula, so none was compared.", "r²SCAN puts the magnetic metals Cr, Fe and Co too low in energy beside many of their compounds, so one that has been made can seem unstable, most of all where that element is among its competing phases. In our tests, the formation energies of CoSb, Co₂P, Zr₂Co, HfCo₂, FeGe, FeSi and Cr₃Si lay about 0.1 to 0.2 eV per atom above measured ones, but those of Pt's alloys with Cr or Fe (CrPt₃, FePt, FePt₃ and Fe₃Pt) lay about as far below.", "r²SCAN can give a metal moments that are too large, or that the real one lacks, and can choose the wrong order."], "values": {"formation_energy_eV_per_atom": -0.047, "energy_above_hull_meV_per_atom": 96, "cohesive_energy_eV_per_atom": 4.16, "band_gap_eV": 0.0, "states_at_fermi_level_per_eV_per_atom": 0.92, "unenhanced_sommerfeld_coefficient_mJ_per_K2_per_mol_of_atoms": 2.17, "density_g_per_cm3": 4.17, "volume_Å3_per_atom": 19.85, "magnetic_order": "antiferromagnetic", "kind_of_order_is_decided_in_this_method": true, "net_moment_μB_per_formula_unit": 0.0, "dimensions_of_bonding": 3, "is_polar": false, "nearest_neighbours_Å": {"Sc–Fe": 2.75, "Sc–Cu": 2.78}, "neighbours": {"Sc1": "4 Cu at 2.78 Å and 9 Sc (1 at 3.20, 4 at 3.21 and 4 at 3.47 Å)", "Sc2": "4 Fe at 2.75 Å and 9 Sc (1 at 3.10, 4 at 3.21 and 4 at 3.47 Å)", "Fe": "8 Sc at 2.75 Å and 4 Fe at 3.21 Å", "Cu": "8 Sc at 2.78 Å and 4 Cu at 3.21 Å"}, "lowest_mixture_of_other_formulas": [{"formula": "Sc2Cu", "space_group": "Pnma", "share_of_atoms": 0.5, "formation_energy_eV_per_atom": -0.205, "structure_is_by_analogy": true}, {"formula": "ScFe2", "space_group": "Fd-3m", "share_of_atoms": 0.25, "formation_energy_eV_per_atom": -0.164, "structure_is_from": "the Materials Project"}, {"formula": "Sc", "share_of_atoms": 0.25}], "energy_above_that_mixture_meV_per_atom": 96}, "structure": {"cell": {"a": 3.212, "c": 11.539}, "sites": [["Sc", "2g", 0, 0, 0.3615], ["Sc", "2h", 0.5, 0.5, 0.1343], ["Fe", "1a", 0, 0, 0], ["Cu", "1d", 0.5, 0.5, 0.5]], "relaxed_in": "r²SCAN", "before_relaxation": {"source": "a calculated one from the Alexandria database", "space_group": "P4/mmm", "cell": {"a": 3.176, "c": 11.532}, "sites": [["Sc", "2g", 0, 0, 0.3573], ["Sc", "2h", 0.5, 0.5, 0.1287], ["Fe", "1a", 0, 0, 0], ["Cu", "1d", 0.5, 0.5, 0.5]]}}, "run_times": {"relaxation_and_ground_state": ["The learned potential PET-OMat, first guess at the structure, which DFT may not use (6 atoms): 11 s on 4 vCPUs (Intel Xeon).", "r²SCAN single point, 15 runs: from 8 s (6 atoms, 392 k-points, light settings) to 46 s (12 atoms, 196 k-points, spin-polarised, light settings) on 4 vCPUs (AMD EPYC), summing to 5.5 min.", "r²SCAN single point, 8 runs (spin-polarised): from 18 s (12 atoms, 200 k-points, light settings) to 45 s (24 atoms, 128 k-points, light settings) on 16 vCPUs (AMD EPYC), summing to 3.6 min.", "r²SCAN relaxation (6 atoms, 324 k-points, 5 steps): 12 s on 4 vCPUs (AMD EPYC).", "r²SCAN relaxation, 7 runs (spin-polarised): from 15 s (6 atoms, 363 k-points, 7 steps) to 70 s (24 atoms, 108 k-points, 5 steps) on 16 vCPUs (AMD EPYC), summing to 3.5 min.", "r²SCAN single point, 5 runs (6 atoms, spin-polarised, light settings): from 23 s (324 k-points) to 36 s (392 k-points) on 4 vCPUs (AMD EPYC), summing to 2.6 min.", "r²SCAN single point with band energies (12 atoms, 484 k-points, bands at 102 k-points, spin-polarised): 24 s on 16 vCPUs (AMD EPYC).", "Together these used 2.6 vCPU-hours."]}}